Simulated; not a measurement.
{"formula": "Ti6CoIn2", "space_group": "P-62m", "property": "magnetic ordering temperature, exchange couplings and magnons", "method": {"name": "r²SCAN linear response, with a classical Monte Carlo", "program": "The DFT code and UppASD 6.0.2"}, "notes": ["The spins are turned slightly, with all the electrons free to relax, and the energy is mapped on E = −Σ J e·e over pairs of unit vectors, so a positive J favours parallel spins.", "The response is on a k-mesh of 384 points, with 192 empty bands and a smearing of 0.1 eV.", "The model leaves out anisotropy, which can hold a collinear order against a small gain.", "The Curie–Weiss temperature is much rougher than an ordering temperature, and can have the wrong sign where couplings compete.", "A coupling's neighbours are the number of such pairs that an atom of its first site has, on average.", "An element's sites are numbered as they come in the structure.", "The remaining notes are on the crystal's structure and ground state.", "r²SCAN puts the magnetic metals Cr, Fe and Co too low in energy beside many of their compounds, so one that has been made can seem unstable, most of all where that element is among its competing phases.", "r²SCAN can give a metal moments that are too large, or that the real one lacks, and can choose the wrong order."], "caution": "Some of these results are doubtful; see the notes after them.", "values": {"neel_temperature_K": null, "mean_field_temperature_K": null, "curie_weiss_temperature_K": -121, "model_keeps_the_order": false, "magnon_bandwidth_meV": null, "mean_spins_with_what_they_induce_μB": {"Ti1": 1.34}, "chief_couplings": [{"pair": "Ti1–Ti1", "distance_Å": 3.15, "neighbours": 1.33, "spins": "opposed", "J_meV": -27.1}, {"pair": "Ti1–Ti1", "distance_Å": 3.15, "neighbours": 0.667, "spins": "opposed", "J_meV": -18.7}, {"pair": "Ti1–Ti1", "distance_Å": 4.16, "neighbours": 4, "spins": "67% opposed", "J_meV": {"from": -13.3, "to": -9.5}}, {"pair": "Ti1–Ti1", "distance_Å": 4.95, "neighbours": 1.33, "spins": "opposed", "J_meV": -3.0}, {"pair": "Ti1–Ti1", "distance_Å": 4.95, "neighbours": 0.667, "spins": "parallel", "J_meV": 1.4}, {"pair": "Ti1–Ti1", "distance_Å": 5.22, "neighbours": 8, "spins": "33% opposed", "J_meV": {"from": 3.3, "to": 4.6}}, {"pair": "Ti1–Ti1", "distance_Å": 5.87, "neighbours": 1.33, "spins": "opposed", "J_meV": 6.6}, {"pair": "Ti1–Ti1", "distance_Å": 5.87, "neighbours": 2.67, "spins": "parallel", "J_meV": 3.9}, {"pair": "Ti1–Ti1", "distance_Å": 6.3, "neighbours": 2, "spins": "parallel", "J_meV": 4.5}]}, "structure": {"cell": {"a": 7.627, "c": 3.15}, "sites": [["Ti", "3f", 0.3749, 0, 0], ["Ti", "3g", 0.7602, 0, 0.5], ["Co", "1a", 0, 0, 0], ["In", "2d", "1/3", "2/3", 0.5]], "relaxed_in": "r²SCAN", "starting_structure": "a calculated one from the Alexandria database"}, "ground_state": {"method": "r²SCAN", "program": "dft", "energy_above_hull_meV_per_atom": 57, "magnetic_order": "antiferromagnetic"}, "notes_on_the_results": {"notes": ["With all its spins parallel, the crystal lies 29 meV per spin above this order in r²SCAN, which is far less than in the model. So its spins don't follow the model, and none of these values can be relied on.", "In this calculation it is a metal.", "All of one atom's couplings add up to: Ti1 +96.3 meV. In such a sum each counts as positive where it favours this order. The model fades them out between 7 and 14 Å, and each sum is of the faded ones, though the chief couplings are given whole. Pairs that the crystal's symmetry relates have different couplings in this order, which no Heisenberg model on a rigid lattice would give. The couplings are therefore averaged, and then add up to: Ti1 +90.9 meV. In the model, parallel spins lie 61 meV per spin above this order, with the structure held.", "Cooled in UppASD, the model ends in a spiral or canted state, 8.0 meV per spin below this order. That gain is 14.9% of the cooled state's energy. In that state the Ti1–Ti1 pairs at 4.16 Å that are parallel in this order have a mean cosine of −0.50, and the Ti1–Ti1 pairs at 5.22 Å that are opposed in this order have a mean cosine of +0.50. That is for the averaged couplings. With those that were calculated, a small turn lowers this order's energy markedly, so a canted state or another order may lie lower.", "In a classical Monte Carlo (UppASD) the cooled state orders at 257 K, against 413 K in mean field. Since that state isn't the collinear order that was calculated, neither of its temperatures is given as a value. Couplings from small turns may not hold so far from the calculated order, so they suggest only that turning some spins would lower it. Pairs with the small moments of Ti1 carry 49% of the couplings. Such moments change their size as they turn, which the model leaves out, so the temperatures are rough.", "The remaining notes are on the crystal's structure and ground state.", "In its magnetic order, a distortion strains the crystal by up to 0.2%, which is averaged out in the structure that is given."]}, "run_times": {"this_property": ["r²SCAN single point (18 atoms, 48 k-points, spin-polarised, light settings): 37 s on 4 vCPUs (AMD EPYC).", "r²SCAN single point with exchange couplings (18 atoms, 384 k-points, spin-polarised): 84 min on 32 vCPUs (AMD EPYC).", "UppASD, classical Heisenberg Monte Carlo temperature scan with the model's ground state (6 spins and 672 couplings per cell, supercells of some thousands of spins): 54 s on 16 vCPUs (AMD EPYC).", "Together these used 45 vCPU-hours."]}}